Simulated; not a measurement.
{"property": "adsorption energy", "adsorbate": "ZrCl4", "adsorbate_name": "zirconium tetrachloride", "adsorbate_formula": "Cl4Zr", "surface": "θ-TaN(0001), with a full layer of NH in the places of the next N", "series": ["Adsorption of the compounds MCl4 on θ-TaN(0001), with a full layer of NH in the places of the next N, changing the central atom M", "Adsorption of ZrCl4 on NHx-ended nitrides, changing the nitride"], "definition": "The energy of the slab with one adsorbate, less those of the relaxed clean slab and the free adsorbate, so that a negative one means binding. It has no zero-point, thermal or spin–orbit term.", "method": "Plane-wave PAW DFT, with a dipole correction and Gaussian smearing of 0.2 eV, extrapolated to none. r²SCAN+rVV10 relaxed the slabs at a cutoff of 570 eV with a shifted 2×2 mesh, and their energies are single points with a shifted 3×3 mesh. rev-vdW-DF2 and vdW-DF2 each relaxed the lowest structure and its references again, with no search of its own (so a looser form may be lower in it) and with the slab scaled to its own lattice, at 510 eV (570 for vdW-DF2). The free adsorbate is in a box, at Γ with 0.01 eV of smearing. The DFT code's cutoffs are the middle of a smooth edge, and its single points have its search for lower electronic states. The slab's runs have no spin.", "slab": "The slab was cut from the bulk crystal, with 7 atomic layers, and Ta outermost on both sides. The lowest 3 are held at the bulk's places. Its cell has 48 Ta, 48 N and 12 H, and one adsorbate on one side, which is 1.12 per nm².", "search": "The learned potential PET-MAD with D3 and another learned potential proposed poses from 208 starts and 48 further moves. DFT took a few steps in 7 trials, and went on to relax 1. The search was for the whole molecule, and didn't look for its reactions, whose products may lie much lower. Starts were put in contact, so a barrier may lie between the gas and a structure here.", "known_errors": "This sort of face wasn't checked against measurements. On others r²SCAN+rVV10 mostly bound small adsorbates too strongly, with mean errors of 23% for atoms, radicals and CO on bare metals, 31% for other molecules there and 41% on bare conducting compounds. Against the RPA on its own structures, on Cu, Ru, Mo and TiN, r²SCAN+rVV10 bound molecules more strongly by 0.42 eV on average (44%, in 38 cases), and atoms and radicals by 0.45 eV (12%, in 17). rev-vdW-DF2 did so by 21% and 13%. In 70 random cases, two searches that were at least as thorough as this one differed by over 0.05 eV in five (by up to 1.2 eV, or about 50%), and in a sixth only one of them found a minimum with the molecule whole. So a lower structure is missed in a few per cent or more. In 25 cases, 1.3 to 2 times the area moved the energy by 0.02 eV on average (1%), and 0.19 at most. On ten metallic faces two more held layers moved CO's and O's energies by 0.06 eV on average (2%), and by 0.13 at most.", "notes": ["θ-TaN has the structure of WC, and isn't the usual hexagonal phase, ε. Barrier films are mostly cubic or amorphous. The full, ordered layer is an idealised ending."], "adsorption_energy_eV": {"r²SCAN+rVV10": -1.55, "rev-vdW-DF2": -1.23, "vdW-DF2": -0.54}, "agreement": "The 3 functionals agree on the sign. They span 1.01 eV, or 65% of r²SCAN+rVV10's value.", "log10_of_the_desorption_rate_per_s": {"about": "Only an estimate, which takes the binding energy for the barrier. Its prefactor of 1e16 per second is assumed, and could be off by two or three powers of ten. Each 0.1 eV of error in the energy is about another, and r²SCAN+rVV10 mostly binds too strongly, so the true rate is probably higher, and may lie outside the range. A reaction may come first.", "150 °C": {"r²SCAN+rVV10": -2, "range_over_the_functionals": [-2, 10]}, "300 °C": {"r²SCAN+rVV10": 2, "range_over_the_functionals": [2, 11]}}, "in_r²SCAN+rVV10": {"geometry": {"about": "A bond here is a distance within 0.4 Å of the sum of two covalent radii, or 0.3 Å with H.", "binding": "Its Zr is bonded to 2 N of the surface. It accepts 7 hydrogen bonds.", "bonds_to_the_surface": {"adsorbate Zr (which had bonds to 4 Cl) to surface N (which had bonds to 1 H and 3 Ta)": {"ang": [2.3, 2.3], "bond_index_ICOBI": [0.43, 0.43]}}, "hydrogen_bonds_ang": [{"surface N–H···Cl": 2.27}, {"surface N–H···Cl": 2.28}, {"surface N–H···Cl": 2.29}, {"surface N–H···Cl": 2.33}, {"surface N–H···Cl": 2.48}, {"surface N–H···Cl": 2.49}], "height_of_its_lowest_Zr_over_the_outermost_N_ang": 1.88, "its_most_changed_bonds_free_and_adsorbed_ang": {"Zr–Cl": [[2.323, 2.492], [2.323, 2.487], [2.324, 2.47], [2.323, 2.468]]}, "largest_move_in_the_slab_but_for_H_ang": {"N": 0.11}, "shortest_distance_to_its_periodic_images_ang": 5.79}, "parts_of_the_energy_eV": {"straining_the_slab": 1.0, "straining_the_adsorbate": 2.99, "between_its_periodic_images_without_the_slab": 0.06, "joining_the_two_in_those_shapes": -5.6}, "rVV10's_term_within_the_whole_eV": -0.72, "bader_charges_e": {"net_on_the_adsorbate's_atoms": -0.21, "at_its_closest_bonds_before_and_after": {"adsorbate Zr (which had bonds to 4 Cl)": [2.35, 2.42], "surface N (which had bonds to 1 H and 3 Ta)": [-1.43, -1.57]}}, "dipole_of_the_free_adsorbate_debye": 0.01, "work_function_clean_and_covered_eV": [2.97, 6.31], "vibrations": {"about": "Harmonic and unscaled. The slab is fixed but for atoms bonded to the adsorbate (unless 6.5 or more times as heavy as their partner), so some modes are partly the slab's. The zero-point change is with all of it fixed. The adsorbed list has only modes with over 12% of their kinetic energy on the adsorbate, so it may lack the Zr–N stretching against the surface, in which mostly the slab's lighter atom moves. Modes against the surface are rough, and those under 100 cm⁻¹ aren't listed.", "free_per_cm": [425, 423, 422, 373, 105, 104, 104], "adsorbed_per_cm": [314, 307, 300, 241, 200, 179, 165, 163, 135, 134, 122, 105], "change_of_zero_point_energy_on_adsorption_eV": 0.02}, "structure": {"about": "In Å, from the slab's nearest atom, with z along the outward normal.", "cell_ang": [[10.15, 0.0, 0.0], [-5.075, 8.79, 0.0], [0.0, 0.0, 32.0]], "adsorbate": ["Zr -2.06 0.55 1.05", "Cl 0.19 1.14 1.96", "Cl -4.29 0.02 1.97", "Cl -2.56 2.82 1.95", "Cl -1.52 -1.68 1.96"], "nearest_atoms_of_the_slab": ["H 0.00 0.00 0.00", "H -5.66 0.05 0.15", "H -0.70 -2.81 0.15", "N -0.71 0.05 -0.75", "N -3.17 1.47 -0.75", "H -3.58 2.06 0.00", "H 1.85 1.54 0.15", "H -3.16 4.43 0.15", "H -3.31 -1.63 0.15", "H -0.61 3.10 0.17", "N -3.20 -1.42 -0.84", "N -5.75 0.05 -0.87", "N -0.66 -2.89 -0.87", "Ta -1.49 1.54 -2.06", "N 1.88 1.52 -0.87", "N -3.20 4.46 -0.87", "N -0.64 3.02 -0.85", "H 1.91 -1.40 0.16", "H -3.19 -4.32 0.16", "H -5.75 3.01 0.16", "H -5.73 -2.86 0.16", "Ta -1.51 -1.40 -2.07", "Ta -4.03 0.06 -2.07"]}}, "as_the_other_functionals_relaxed_it": {"rev-vdW-DF2": {"lattice_longer_by_percent": 0.3, "bond_from_its_Zr_to_N_ang": 2.31}, "vdW-DF2": {"lattice_longer_by_percent": 2.7, "binding": "Its Zr is bonded to 2 N of the surface. It accepts 6 hydrogen bonds.", "bond_from_its_Zr_to_N_ang": 2.41}}, "orbital_levels_from_the_vacuum_eV": {"about": "An empty level within 1.2 eV of the vacuum is left out.", "r²SCAN+rVV10": {"free_adsorbate": {"highest_filled": -8.67, "lowest_empty": -3.37}}}, "runs_below": "They are those on the slab with its adsorbate, and any that ran out of memory. The references' had like inputs, and are left out with their warnings. The first steps were stopped after six on purpose, which the DFT code can call a failure.", "run_times": ["relaxations with a learned potential, and not DFT (113 atoms): 25 s on one shared H100.", "search for poses with the learned potential PET-MAD-S 1.6.0 and D3 (113 atoms): 688 s on 16 vCPUs (Intel Xeon).", "r²SCAN+rVV10 first steps from several poses in the DFT code, 2 runs (113 atoms): 1,081 to 1,299 s each on 8 vCPUs (AMD EPYC).", "r²SCAN+rVV10 relaxation (113 atoms): 172 s on 8 vCPUs (AMD EPYC).", "r²SCAN+rVV10 forces at displaced structures, for vibrations, in the DFT code (113 atoms): 5,385 s on 8 vCPUs (AMD EPYC).", "run in the DFT code that needed more memory, 2 runs: 1,227 to 1,282 s each on 8 vCPUs (AMD EPYC).", "r²SCAN+rVV10 single point (113 atoms): 982 s on 16 vCPUs (AMD EPYC).", "rev-vdW-DF2 relaxation (113 atoms): 276 s on 8 vCPUs (AMD EPYC).", "rev-vdW-DF2 single point (113 atoms): 210 s on 8 vCPUs (AMD EPYC).", "vdW-DF2 relaxation (113 atoms): 510 s on 8 vCPUs (AMD EPYC).", "vdW-DF2 single point (113 atoms): 320 s on 8 vCPUs (AMD EPYC)."]}